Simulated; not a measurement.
{"formula": "YSbTe", "space_group": "P4/nmm", "property": "Bader charges", "method": {"name": "r²SCAN+rVV10, with Bader's analysis of the density", "program": "our DFT code", "known_error": "In our tests on over 100 crystals, our DFT code's and VASP's mean charges of an element differed by 0.01 e in the median, and by about 0.3 e at most, in perchlorates, where our DFT code's match a calculation with all the electrons."}, "notes": ["A Bader charge is not an oxidation state: in a salt it's usually smaller, and in an alloy it also counts how the atoms share the space.", "Our own script averages the atoms' charges, and gives any maximum of the density on a bond between two like atoms of a non-metal or metalloid to those atoms.", "Electrons between the atoms, as in an electride, count as an atom's unless the density has a maximum there.", "The values leave out spin–orbit coupling."], "structure": {"origin_choice": 2, "cell": {"a": 4.249, "c": 9.282}, "sites": [["Y", "2c", 0.25, 0.25, 0.2767], ["Sb", "2a", 0.75, 0.25, 0], ["Te", "2c", 0.25, 0.25, 0.6234]], "relaxed_in": "r²SCAN+rVV10", "starting_structure": "a calculated one from the Alexandria database"}, "values": {"mean_charges_e": {"Y": 1.78, "Sb": -0.56, "Te": -1.22}, "mean_basin_volumes_Å3": {"Y": 16.2, "Sb": 30.2, "Te": 37.4}}, "ground_state": {"method": "r²SCAN+rVV10", "program": "our DFT code", "energy_above_hull_meV_per_atom": 0, "magnetic_order": "none"}, "notes_on_the_results": {"notes": ["The remaining notes are on the crystal's structure and ground state.", "Spin–orbit coupling takes the ground state's density of states at the Fermi level from 0.17 to 0.13 per eV per atom."]}, "run_times": {"this_property": ["Our DFT code, r²SCAN+rVV10 single point with Bader charges (6 atoms, 216 k-points): 12 s on 4 vCPUs (AMD EPYC)."]}}